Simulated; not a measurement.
{"formula": "K3Nd(PO4)2", "space_group": "P2_1/m", "property": "electronic permittivity and Born charges", "method": {"name": "HSE06 perturbation theory, with the ions held, on the structure from r²SCAN", "program": "our DFT code", "known_error": "In our tests of HSE06 on 19 crystals without moments, the electronic permittivity was typically 2% from the measured one, and at worst 35% too low, but no tested crystal had 4f in the core."}, "notes": ["The indices and the reflectance, at normal incidence, hold well below the gap and above the vibrations, and the polarisability is by Clausius and Mossotti's relation. A single permittivity is a mean over directions, and the single index and the reflectance follow from the mean electronic permittivity. The principal indices are listed lowest first, and the birefringence is their spread.", "Tensors have x along a and y in the plane of a and b, and a Born tensor is that of the atom at its site's listed position, with a row for each direction of the field. An element's sites are numbered in the structure's order.", "The remaining notes are on the crystal's structure and ground state.", "Nd is calculated as trivalent, with its 4f electrons held in the core, so their moment and levels are left out. Its PAW file is pslibrary's, regenerated with an added f projector that was set by agreement with VASP.", "The gap in r²SCAN is usually too narrow, but the 4f levels that are left out, above all Pr's and Tb's, can really lie inside a wide gap, and make the real one narrower still."], "caution": "Some of these results are doubtful; see the notes after them.", "structure": {"cell": {"a": 7.439, "b": 5.649, "c": 9.551, "beta": 90.77}, "sites": [["K", "2e", 0.008, 0.25, 0.1898], ["K", "2e", 0.3001, 0.25, 0.9173], ["K", "2e", 0.863, 0.25, 0.5942], ["Nd", "2e", 0.5069, 0.25, 0.2926], ["P", "2e", 0.3033, 0.25, 0.5745], ["P", "2e", 0.7359, 0.25, 0.9141], ["O", "2e", 0.2166, 0.25, 0.4261], ["O", "2e", 0.509, 0.25, 0.5547], ["O", "2e", 0.6789, 0.25, 0.0693], ["O", "2e", 0.9398, 0.25, 0.9002], ["O", "4f", 0.2459, 0.0266, 0.6555], ["O", "4f", 0.3434, 0.5274, 0.159]], "relaxed_in": "r²SCAN", "starting_structure": "a calculated one from the Materials Project"}, "values": {"electronic_permittivity": 2.64, "refractive_index": 1.62, "principal_refractive_indices": [1.601, 1.632, 1.641], "birefringence": 0.04, "reflectance_below_the_gap": 0.057, "electronic_polarisability_Å3_per_formula_unit": 16.9, "electronic_permittivity_tensor": [[2.57, 0, 0.01], [0, 2.66, 0], [0.01, 0, 2.69]], "born_charges_e": [{"site": "K1", "mean": 1.25, "tensor": [[1.36, 0, 0.08], [0, 1.18, 0], [0.06, 0, 1.2]]}, {"site": "K2", "mean": 1.19, "tensor": [[1.19, 0, 0.01], [0, 1.19, 0], [0.04, 0, 1.2]]}, {"site": "K3", "mean": 1.22, "tensor": [[1.36, 0, 0.04], [0, 1.15, 0], [0.02, 0, 1.15]]}, {"site": "Nd", "mean": 3.98, "tensor": [[3.35, 0, 0.08], [0, 4.18, 0], [0.14, 0, 4.41]]}, {"site": "P1", "mean": 3.13, "tensor": [[2.58, 0, -0.02], [0, 3.48, 0], [-0.31, 0, 3.32]]}, {"site": "P2", "mean": 3.58, "tensor": [[3.35, 0, -0.01], [0, 3.69, 0], [0.1, 0, 3.69]]}, {"site": "O1", "mean": -1.69, "tensor": [[-1.57, 0, -0.21], [0, -1.25, 0], [-0.07, 0, -2.25]]}, {"site": "O2", "mean": -1.67, "tensor": [[-1.85, 0, 0.16], [0, -1.41, 0], [0.25, 0, -1.74]]}, {"site": "O3", "mean": -1.89, "tensor": [[-1.47, 0, 0.53], [0, -1.33, 0], [0.59, 0, -2.88]]}, {"site": "O4", "mean": -1.68, "tensor": [[-2.38, 0, 0.04], [0, -1.3, 0], [-0.01, 0, -1.36]]}, {"site": "O5", "mean": -1.76, "tensor": [[-1.43, 0.04, 0.06], [0.06, -2.28, 0.56], [0.05, 0.58, -1.57]]}, {"site": "O6", "mean": -1.95, "tensor": [[-1.53, 0.55, -0.4], [0.69, -2.51, 0.81], [-0.46, 0.74, -1.8]]}]}, "ground_state": {"method": "r²SCAN", "program": "our DFT code", "energy_above_hull_meV_per_atom": 0, "magnetic_order_without_4f_moments": "none"}, "notes_on_the_results": {"notes": ["The structure's stability wasn't tested in HSE06. In r²SCAN a vibration at Γ is imaginary, at 57i cm⁻¹."]}, "run_times": {"this_property": ["Our DFT code, HSE06 single point (28 atoms, 8 k-points): 53 s on 16 vCPUs (AMD EPYC).", "Our DFT code, HSE06 DFPT permittivity and Born charges with their ground state (28 atoms, 8 k-points): 8.6 min on 16 vCPUs (AMD EPYC).", "Together these used 2.5 vCPU-hours."]}}